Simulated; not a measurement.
{"formula": "Cs2NpI5Br", "space_group": "I4mm", "property": "magnetic ground state among collinear orders", "method": {"name": "r²SCAN+U (U = 1 eV on Np)", "program": "dft", "known_error": "Our tests don't give its error for the magnetic order of a compound of Np or Pu, and it can choose the wrong order, or give one to a crystal that really has none."}, "notes": ["The moments are spins alone, and a site's is that within a sphere whose radius is about 0.4 of its atom's shortest bond.", "A label such as I1 counts that element's sites, in the structure's order.", "The values with spin–orbit coupling rest on a further run, with no atom moved and the spins started along c. All the others leave it out. A small change in an actinide's spin doesn't show that the coupling matters little.", "The moments on neptunium are the spins alone, without the orbital moment, which opposes the spin and is usually as large or larger. The real moments on neptunium, and their order, may be quite different, or they may vanish.", "With spin–orbit coupling a gap in r²SCAN+U is usually too narrow, so it needn't be nearer the real one than the gap without."], "caution": "Some of these results are doubtful; see the notes after them.", "structure": {"cell": {"a": 8.498, "c": 11.74}, "sites": [["Cs", "4b", 0, 0.5, 0], ["Np", "2a", 0, 0, 0.2466], ["I", "2a", 0, 0, 0.5019], ["I", "8c", 0.2503, 0.2503, 0.2507], ["Br", "2a", 0, 0, 0.0124]], "relaxed_in": "r²SCAN+U (U = 1 eV on Np)", "starting_structure": "a calculated one from the Alexandria database"}, "values": {"magnetic_order": "antiferromagnetic", "kind_of_order_is_decided_in_this_method": true, "net_moment_μB_per_formula_unit": 0.0, "site_moments_μB": {"Np": [3.06, -3.06], "I1": [0.05, -0.05], "I2": [0.04, -0.04], "Br": [0.03, -0.03]}, "with_spin_orbit": {"sizes_of_spin_moments_μB": {"Np": 2.91}}, "without_it_on_the_same_k_points": {"sizes_of_spin_moments_μB": {"Np": 3.07}}, "list_of_orders": [{"order": "the ground state's order (spins opposed in half of the Np–Np pairs at 8.40 Å)", "energy_meV_per_magnetic_atom": -1.8}, {"order": "spins opposed in all of the Np–Np pairs at 8.40 Å", "energy_meV_per_magnetic_atom": -1.6}, {"order": "parallel spins", "energy_meV_per_magnetic_atom": 0}]}, "ground_state": {"method": "r²SCAN+U", "program": "dft", "energy_above_hull_meV_per_atom": 3}, "notes_on_the_results": {"notes": ["By their coarse meshes of k-points, the list's energies can be several meV off.", "Spins are opposed in half of the Np–Np pairs at 8.40 Å and in all at 8.50 Å. The spins form alternating (110) layers, 6.0 Å apart. With its spins parallel, the net moment is 3.00 μB per formula unit, which counts the spin outside the spheres too. The spins lie 8.4 Å or more apart and hardly couple, so they would be paramagnetic at all but the lowest temperatures.", "This is the lowest state found from three collinear starts. The list's distances and energies, per Np, are from rougher runs with fewer k-points, on the structure relaxed from parallel spins. With the full k-points, and relaxed only where that promised a gain, this state lies 1.8 meV per Np below parallel spins. Relaxing this order promised next to no gain, so its structure is the one to which the parallel start relaxed.", "The electrons with a U may settle in several states, and this is the lowest that a search found in this cell."]}}